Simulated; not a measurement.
{"fragment": "B2", "formula": "B2", "face": "RhAl(110)", "about": "Part of a survey of atoms and small clusters of C, B, Si and P, some with N or O, which a precursor or co-reactant might leave in the thermal atomic layer deposition of RhAl on itself. The slab was cut from the crystal at rev-vdW-DF2's lattice (a = 2.990 Å), and is 6.4 Å thick, with its lowest 50% of atoms held and Al and Rh outermost. In rev-vdW-DF2 it had the lowest surface energy of 8 endings of 5 low-index faces that aren't polar, each in its smallest cell, at chemical potentials midway between those of the film's equilibria with its two neighbouring solids. In rev-vdW-DF2's tests of this slab with Cl, CO and an adatom, a finer k-mesh than the energies' moved an energy of adsorption by up to 0.04 eV (2.3%), a wider cell (where the site was the same) by 0.009 eV (0.5%), and more held layers by 0.06 eV (3.7%), where the percentages are of those energies' mean size.", "method": "Plane-wave PAW DFT. rev-vdW-DF2 made the structures and vibrations, from starts that learned potentials proposed, and r²SCAN+rVV10, optB88-vdW and RPBE are single points on those structures. optB88-vdW is close kin to rev-vdW-DF2, so their agreement shows little, and RPBE has no dispersion, so it binds large fragments too weakly. A star marks what is adsorbed. Each fragment is alone in its cell on a clean face, where a film that grows is crowded and rough. Energies are electronic, with no zero-point energy unless they say so. The slab is Al32Rh32, with its lowest 32 atoms held, in a cell of 1.01 nm² by 20 Å, with a dipole correction. Its k-mesh is 2×2 shifted for structures and 3×3 for energies, which are extrapolated from a Gaussian smearing of 0.2 eV. Each energy had a search for lower electronic states. rev-vdW-DF2's also tested for a magnet, and the other methods have spin only where it found one. Free molecules and solids were relaxed in rev-vdW-DF2 too, in cells and meshes of their own, and each method has one cutoff for them and the slab. Atoms count as bonded within 1.22 times the sum of their covalent radii plus 0.1 Å, and hollows of different stacking aren't told apart. Wavenumbers are with the slab held still, so by the reduced mass the stretch of a bond to one of its atoms is too low, by up to about half where that atom is much the lighter.", "search": "The learned potential PET-MAD relaxed 40 starts, which were made by docking it at random sites. It then tried 16 changes to the lowest. Another learned potential relaxed 48 more starts. DFT relaxed 2 of the proposed structures.", "known_errors": ["Against 9 binding energies of H, O and small molecules on Ru, Rh and Ir, derived from measurements, the mean absolute error was 0.33 eV (29% of the mean size) in rev-vdW-DF2, 0.49 (43%) in r²SCAN+rVV10, 0.33 (29%) in optB88-vdW and 0.29 (25%) in RPBE. In rev-vdW-DF2, all of them were too strong. RPBE's error is mostly that of NH₃ and two alkanes, which it binds too weakly or not at all. In rev-vdW-DF2, 7 differences between them of over 0.2 eV (0.61 on average) were 25% off, and 100% had the right sign. So rev-vdW-DF2 missed our pass mark (0.2 eV and 25%, with differences under 50% off and 85% right in sign). Trends between faces are barely tested. No measured case had a halogen, a precursor or a large ligand, or was on Mo or a compound.", "No measured case had B, Si, P, a bare cluster or a C–C scission, and the error in an energy of formation grows with each atom.", "A random 75 early fragments were searched again, about three times as hard and from another seed. In rev-vdW-DF2 that found a state over 0.1 eV lower (3% of a mean formation energy) in 6 of them, by at most 0.8 eV. The larger ones among them had had about 50 to 65 starts on PET-MAD, where later ones have 112."], "formation_energy_eV": {"reaction": "2 BH3(g) → B2* + 3 H2(g)", "rev-vdW-DF2": -0.6, "r²SCAN+rVV10": -0.65, "optB88-vdW": -0.38, "RPBE": -0.11, "range": "0.54 eV, 124% of their mean size (0.27 eV without RPBE)", "signs": "agree"}, "formation_energy_per_atom_eV": {"rev-vdW-DF2": -0.3, "r²SCAN+rVV10": -0.33, "optB88-vdW": -0.19, "RPBE": -0.05}, "in_rev-vdW-DF2": {"bonded": "B to 2 Al and 1 Rh (×2)", "bonds_to_the_slab_Å": {"B1–Rh(s)": [1.97], "B1–Al(s)": [2.24, 2.24], "B2–Rh(s)": [1.97], "B2–Al(s)": [2.24, 2.24]}, "own_bonds_Å": {"B1–B2": 1.6}, "bader_charge_e": -0.99, "bader_charges_e": {"B1": -0.49, "B2": -0.49}, "work_function_eV": {"clean": 5.05, "with_it": 5.1}, "d_band_centre_of_the_bonded_atoms_when_clean_eV": -1.61, "largest_move_of_a_slab_atom_Å": 0.16, "wavenumbers_cm-1": "335 368 426 461 602 1020", "poses_and_their_eV_above_it_on_the_structures_mesh": [["B to 2 Al and 1 Rh (×2)", 0.0], ["B to 2 Al and 2 Rh; B to 1 Al and 2 Rh", 0.13]], "structure_Å": "B1 0.00 0.00 1.28; B2 -1.30 0.92 1.28; Al(s) -1.61 -0.89 -0.01; Al(s) 0.30 1.81 -0.01; Rh(s) 1.14 -0.81 -0.11; Rh(s) -2.45 1.73 -0.11"}, "run_times": ["a search for a fragment's poses with the learned potential PET-MAD (66 atoms): 118 s on 16 vCPUs (Intel Xeon).", "relaxations with a learned potential, and not DFT (66 atoms): 6 s on one shared H100.", "rev-vdW-DF2 relaxation of a slab, 3 runs (64 to 66 atoms): 21 to 46 s each on 16 vCPUs (AMD EPYC).", "rev-vdW-DF2 single point on a slab, with a search for lower electronic states, 3 runs (64 to 66 atoms): 17 to 528 s each on 16 vCPUs (AMD EPYC, Intel Xeon).", "r²SCAN+rVV10 single point on a slab, with a search for lower electronic states, 2 runs (64 to 66 atoms): 67 to 75 s each on 16 vCPUs (AMD EPYC).", "optB88-vdW single point on a slab, with a search for lower electronic states, 2 runs (64 to 66 atoms): 27 to 29 s each on 16 vCPUs (AMD EPYC).", "RPBE single point on a slab, with a search for lower electronic states, 2 runs (64 to 66 atoms): 27 to 56 s each on 16 vCPUs (AMD EPYC, Intel Xeon).", "rev-vdW-DF2 force constants of an adsorbate by finite differences in the DFT code (66 atoms): 343 s on 16 vCPUs (Intel Xeon)."]}